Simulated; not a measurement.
{"formula": "SrPtAuAl2", "space_group": "P4/nmm", "property": "Bader charges", "method": {"name": "r²SCAN, with Bader's analysis of the density", "program": "our DFT code", "known_error": "In our tests on over 100 crystals, our DFT code's and VASP's mean charges of an element differed by 0.01 e in the median, and by about 0.3 e at most, in perchlorates, where our DFT code's match a calculation with all the electrons."}, "notes": ["Sites are numbered by element in the order of the structure's list, and are given only where an element's atoms differ by 0.05 e or more.", "A Bader charge is not an oxidation state: in a salt it's usually smaller, and in an alloy it also counts how the atoms share the space.", "Our own script averages the atoms' charges, and gives any maximum of the density on a bond between two like atoms of a non-metal or metalloid to those atoms.", "Electrons between the atoms, as in an electride, count as an atom's unless the density has a maximum there.", "The values leave out spin–orbit coupling."], "structure": {"origin_choice": 2, "cell": {"a": 4.483, "c": 10.215}, "sites": [["Sr", "2c", 0.25, 0.25, 0.25], ["Pt", "2c", 0.25, 0.25, 0.6227], ["Au", "2a", 0.75, 0.25, 0], ["Al", "2b", 0.75, 0.25, 0.5], ["Al", "2c", 0.25, 0.25, 0.8677]], "relaxed_in": "r²SCAN", "starting_structure": "a calculated one from the Open Quantum Materials Database"}, "values": {"mean_charges_e": {"Sr": 1.41, "Pt": -3.08, "Au": -1.69, "Al": 1.68}, "charges_of_unlike_sites_e": {"Al1": 1.72, "Al2": 1.63}, "mean_basin_volumes_Å3": {"Sr": 18.1, "Pt": 37.4, "Au": 29.2, "Al": 9.0}}, "ground_state": {"method": "r²SCAN", "program": "our DFT code", "energy_above_hull_meV_per_atom": 41, "magnetic_order": "none"}, "run_times": {"this_property": ["Our DFT code, r²SCAN single point with Bader charges (10 atoms, 432 k-points): 29 s on 4 vCPUs (AMD EPYC)."]}}